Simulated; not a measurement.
{"material": "amorphous Si₅₆B₃₀Zr₉Al₅ oxynitride with 16% N", "family": "silicate glasses and oxynitrides", "design": {"base": "Si", "second": "Zr", "second_percent": 9, "third": "B", "third_percent": 30, "fourth": "Al", "fourth_percent": 5, "nitrogen": 16}, "nominal_atomic_percent": {"Al": 1.86, "B": 11.15, "N": 10.05, "O": 52.77, "Si": 20.82, "Zr": 3.35}, "method": "One cell of this glass, which learned potentials quenched from the melt and DFT then relaxed. One cell's values scatter about the glass's. Springs kept the hot anions from pairing. So fast a quench leaves more disorder than a real glass has, and the composition may really crystallise or unmix. VASP then calculated the cells in r²SCAN+rVV10 at one k-point, without spin. A cell counts as relaxed if no force is over 0.15 eV/Å. A learned potential proposes how the ions follow a strain or a field, and directions in which it slides are pinned. That can leave one cell's modulus a fifth too high. The moduli are Voigt's averages, an upper bound. Neighbours are counted within 1.32 times the cation's usual distance to its three nearest anions, and their means are over the cations. The mean bond length averages each kind of bond's median. The formation energy is from the elements' crystals and molecules, whose runs had their own cutoff and k-meshes, with no correction. The electrons' responses are plain r²SCAN's. The spectrum is of independent electrons on a finer mesh, with the empty bands raised by HSE06's shift. Tauc's line is fitted where α is 30,000 to 200,000 per cm, and no gap is given where it ends well below the cells' lowest transitions. The index is at 633 nm, from ε∞ in a finite field, with that spectrum's dispersion.", "check_against_measurements": {"summary": "Against measurements on dense films and bulk glasses of oxides and oxynitrides, this method's mean error, and its root-mean-square error in a change, were: density 1% low and 5% (45 cases); Young's modulus 18% low and 21% (29 cases); index 1% high and 3% (34 cases); dielectric constant κ 3% low and 37% (76 cases); Tauc gap 13% low and 23% (31 cases, and 1 with no value). Over amorphous materials of all sorts, they were 1% high and 2% for 50 bond lengths, and 1% high and 13% for 53 coordination numbers. No formation energy or thermal conductivity was compared.", "properties": {"density": {"bar": "met", "least_change_taken_as_resolved": "12%"}, "Young's modulus": {"bar": "missed, with an error in a change of 21% (23% among films), against a bar of 11% and 64% for predicting no change", "least_change_taken_as_resolved": "26%"}, "refractive index": {"bar": "missed, with an error in a change of 4.1% among films, against a bar of 3.5% and 19% for predicting no change", "least_change_taken_as_resolved": "7%"}, "dielectric constant κ": {"bar": "missed, with an error in a change of 37% (45% among films), against a bar of 15% and 90% for predicting no change", "least_change_taken_as_resolved": "45%"}, "Tauc gap": {"bar": "missed, with an error in a change of 23%, against a bar of 9% and 39% for predicting no change", "least_change_taken_as_resolved": "26%"}, "mean bond length": {"bar": "missed, with an error in a change of 2.7% among films, against a bar of 2% and 22% for predicting no change", "least_change_taken_as_resolved": "4%"}, "mean coordination number": {"bar": "missed, with an error in a change of 13% (15% among films), against a bar of 10% and 69% for predicting no change", "least_change_taken_as_resolved": "17%"}}}, "caution": "Some of these results are doubtful; see the notes after them.", "atoms_in_the_cell": {"Al": 2, "B": 12, "N": 10, "O": 54, "Si": 21, "Zr": 3}, "density_g_per_cm3": 2.471, "youngs_modulus_gpa": 60.524, "mean_coordination": 3.868, "mean_bond_length_angstrom": 1.651, "formation_energy_ev_per_atom": -2.535, "static_dielectric_constant": 5.482, "refractive_index": 1.603, "tauc_gap_ev": 4.599, "bulk_modulus_gpa": 45.727, "shear_modulus_gpa": 23.653, "electronic_dielectric_constant": 2.523, "hse06_gap_between_levels_at_gamma_ev": 4.478, "failures": [], "structure_from_the_learned_potential": {"cubic_cell_side_angstrom": 11.136, "positions_angstrom": {"Al": [[6.684, 7.511, 4.757], [0.034, 8.249, 9.226]], "B": [[6.18, 1.485, 7.112], [1.431, 7.355, 0.789], [5.33, 9.378, 9.055], [9.221, 9.523, 9.357], [8.575, 5.244, 10.427], [5.019, 2.281, 2.906], [9.305, 1.118, 6.762], [4.301, 11.013, 7.331], [4.563, 1.188, 5.256], [0.274, 5.562, 7.594], [7.997, 5.073, 4.401], [4.38, 6.356, 6.959]], "N": [[4.99, 2.249, 4.41], [4.873, 1.038, 6.677], [9.444, 8.259, 9.949], [4.03, 8.816, 9.624], [5.02, 9.81, 7.579], [5.185, 7.413, 0.497], [3.092, 6.111, 6.306], [5.193, 1.194, 2.043], [9.127, 0.677, 5.575], [8.805, 3.813, 10.181]], "O": [[7.619, 5.902, 9.734], [9.129, 4.415, 3.997], [3.881, 0.1, 4.759], [5.074, 3.564, 2.406], [11.043, 3.944, 2.302], [2.668, 8.406, 7.223], [0.591, 3.716, 10.776], [3.915, 6.148, 2.475], [4.664, 5.922, 8.192], [6.5, 5.648, 1.992], [9.452, 8.37, 1.631], [0.955, 1.802, 7.143], [6.804, 2.495, 6.439], [9.709, 1.43, 7.968], [8.681, 10.722, 2.983], [2.37, 4.081, 1.599], [9.565, 1.756, 0.341], [0.05, 3.227, 4.972], [10.715, 10.609, 1.255], [7.146, 1.518, 10.58], [0.318, 7.509, 11.08], [0.229, 0.882, 10.001], [5.504, 4.564, 10.993], [9.305, 5.955, 0.253], [7.438, 3.302, 1.299], [10.654, 9.326, 3.752], [2.487, 8.136, 0.542], [2.998, 10.937, 7.921], [10.165, 9.694, 8.341], [5.33, 7.201, 6.303], [6.301, 8.222, 8.659], [7.974, 6.39, 4.639], [7.079, 8.813, 5.878], [7.439, 1.817, 3.918], [5.791, 7.784, 3.31], [2.646, 0.132, 2.395], [1.523, 1.168, 4.568], [1.358, 6.465, 1.797], [0.463, 10.241, 6.239], [6.841, 4.351, 4.635], [4.323, 9.906, 0.966], [5.858, 10.392, 9.89], [0.8, 7.759, 5.495], [1.381, 9.443, 9.136], [2.476, 3.366, 5.816], [8.422, 10.544, 9.722], [9.872, 1.864, 3.225], [0.926, 1.762, 1.251], [0.786, 5.415, 6.322], [1.999, 5.185, 3.975], [10.768, 4.651, 8.276], [6.884, 0.888, 8.104], [0.664, 6.893, 8.04], [1.985, 9.648, 4.23]], "Si": [[8.176, 2.593, 0.066], [0.954, 3.394, 1.186], [5.369, 6.818, 2.097], [9.744, 7.522, 0.27], [6.031, 8.568, 7.05], [2.478, 5.462, 2.462], [7.063, 0.263, 9.58], [4.121, 0.083, 1.781], [1.215, 2.329, 5.646], [2.197, 4.912, 5.531], [8.769, 0.913, 3.961], [6.087, 4.215, 1.335], [0.598, 9.269, 4.955], [9.868, 9.766, 2.404], [1.777, 7.196, 6.652], [4.007, 8.549, 0.154], [2.908, 9.35, 8.5], [10.95, 0.875, 0.472], [10.286, 3.38, 3.616], [6.549, 2.787, 4.859], [2.473, 0.009, 3.996]], "Zr": [[5.713, 6.257, 9.91], [0.477, 0.022, 7.995], [10.5, 3.012, 9.403]]}}, "structure_relaxed_by_dft": {"cubic_cell_side_angstrom": 11.13, "positions_angstrom": {"Al": [[6.669, 7.538, 4.739], [0.016, 8.248, 9.22]], "B": [[6.178, 1.503, 7.13], [1.425, 7.356, 0.786], [5.334, 9.364, 9.039], [9.204, 9.512, 9.357], [8.577, 5.232, 10.414], [5.027, 2.275, 2.927], [9.271, 1.089, 6.761], [4.304, 11.009, 7.319], [4.557, 1.213, 5.275], [0.273, 5.553, 7.6], [7.988, 5.095, 4.38], [4.391, 6.364, 6.934]], "N": [[4.98, 2.277, 4.429], [4.872, 1.057, 6.691], [9.42, 8.255, 9.958], [4.035, 8.796, 9.604], [5.03, 9.811, 7.559], [5.188, 7.41, 0.488], [3.1, 6.096, 6.3], [5.213, 1.171, 2.094], [9.106, 0.625, 5.576], [8.787, 3.802, 10.167]], "O": [[7.633, 5.908, 9.714], [9.116, 4.428, 3.976], [3.865, 0.121, 4.79], [5.072, 3.55, 2.393], [11.035, 3.932, 2.302], [2.671, 8.393, 7.209], [0.568, 3.724, 10.773], [3.915, 6.143, 2.471], [4.682, 5.936, 8.17], [6.498, 5.652, 2.004], [9.448, 8.358, 1.642], [0.939, 1.791, 7.131], [6.797, 2.525, 6.46], [9.702, 1.394, 7.963], [8.657, 10.715, 2.977], [2.369, 4.083, 1.592], [9.569, 1.757, 0.327], [0.03, 3.228, 4.975], [10.702, 10.601, 1.257], [7.135, 1.505, 10.614], [0.309, 7.508, 11.071], [0.237, 0.865, 9.994], [5.528, 4.568, 10.984], [9.304, 5.937, 0.257], [7.461, 3.319, 1.319], [10.653, 9.339, 3.75], [2.482, 8.132, 0.523], [2.996, 10.92, 7.92], [10.163, 9.675, 8.339], [5.341, 7.216, 6.271], [6.316, 8.215, 8.639], [7.955, 6.417, 4.598], [7.103, 8.822, 5.861], [7.434, 1.835, 3.943], [5.772, 7.812, 3.295], [2.656, 0.123, 2.4], [1.496, 1.158, 4.548], [1.359, 6.47, 1.799], [0.476, 10.221, 6.238], [6.835, 4.369, 4.637], [4.311, 9.913, 0.937], [5.862, 10.373, 9.881], [0.795, 7.739, 5.481], [1.38, 9.416, 9.139], [2.47, 3.341, 5.803], [8.43, 10.557, 9.717], [9.854, 1.856, 3.23], [0.933, 1.757, 1.248], [0.801, 5.412, 6.331], [1.997, 5.178, 3.974], [10.756, 4.641, 8.277], [6.882, 0.913, 8.127], [0.655, 6.889, 8.037], [2.0, 9.627, 4.229]], "Si": [[8.17, 2.593, 0.077], [0.952, 3.391, 1.182], [5.364, 6.823, 2.091], [9.729, 7.507, 0.277], [6.051, 8.583, 7.034], [2.475, 5.462, 2.463], [7.061, 0.265, 9.592], [4.135, 0.082, 1.784], [1.195, 2.317, 5.632], [2.206, 4.894, 5.528], [8.75, 0.905, 3.972], [6.094, 4.216, 1.342], [0.604, 9.254, 4.949], [9.848, 9.761, 2.407], [1.777, 7.179, 6.639], [4.004, 8.545, 0.143], [2.899, 9.328, 8.496], [10.947, 0.87, 0.47], [10.264, 3.38, 3.613], [6.541, 2.809, 4.876], [2.474, 0.005, 4.003]], "Zr": [[5.728, 6.255, 9.885], [0.485, 0.012, 7.991], [10.484, 2.99, 9.395]]}}, "notes_on_the_results": {"known_limit": "Over the 6 cells of amorphous Si₅₆B₃₀Zr₉Al₅ oxynitride with 16% N, 6 of the 67 B atoms have only two neighbours. The learned potential's fast quench often leaves such atoms, so boron's coordination here, and the properties that depend on it, needn't be a real glass's."}, "run_times": ["melt and quench on the learned potential PET-MAD-S 1.6 (with VASP's single points, to correct its pressure), 6 runs (97 to 102 atoms): 5,911 to 8,468 s each on 4 vCPUs (AMD EPYC).", "r²SCAN+rVV10 relaxation in VASP, 6 runs (97 to 102 atoms): 208 to 788 s each on 16 vCPUs (AMD EPYC, Intel Xeon).", "r²SCAN response to a field in VASP, 4 runs (97 to 102 atoms): 1,027 to 2,473 s each on 16 vCPUs (AMD EPYC, Intel Xeon).", "r²SCAN+rVV10 force constants in VASP, 4 runs (97 to 102 atoms): 345 to 743 s each on 16 vCPUs (AMD EPYC, Intel Xeon).", "r²SCAN+rVV10 elastic constants in VASP, 6 runs (97 to 102 atoms): 593 to 1,204 s each on 16 vCPUs (AMD EPYC, Intel Xeon).", "HSE06 levels in VASP, 4 runs (97 to 102 atoms): 140 to 214 s each on 16 vCPUs (AMD EPYC, Intel Xeon).", "r²SCAN optical spectrum in VASP, 4 runs (97 to 102 atoms): 332 to 822 s each on 16 vCPUs (AMD EPYC, Intel Xeon)."]}